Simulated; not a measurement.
{"formula": "V2O5", "space_group": "Pmmn", "property": "relaxed structure and ground state", "method": {"name": "revPBE", "program": "dft", "in_general": "The crystal is relaxed with density functional theory in a plane-wave PAW code, using revPBE, a GGA functional, with spin. DFT starts from a learned potential's guess (PET-MAD or PET-OMat) where that lies near the starting structure, and from the starting structure too where the guess goes far. A few collinear magnetic orders are tried wherever a moment survives, and the relaxation keeps the starting symmetry unless such an order lowers it. All this is at 0 K, for perfectly ordered crystals, without zero-point energy, spin–orbit coupling, a Hubbard U or long-range dispersion forces."}, "caution": "Some of these results are doubtful; see the notes after them.", "structure": {"origin_choice": 2, "cell": {"a": 3.602, "b": 11.414, "c": 6.743}, "sites": [["V", "4e", 0.25, 0.0985, 0.0923], ["O", "2a", 0.25, 0.25, 1.0188], ["O", "4e", 0.25, 0.0957, 0.3264], ["O", "4e", 0.25, 0.5683, 0.9854]], "relaxed_in": "revPBE", "starting_structure": "a measured one from the Crystallography Open Database", "before_relaxation": {"space_group": "Pmmn", "origin_choice": 2, "cell": {"a": 3.564, "b": 11.512, "c": 4.368}, "sites": [["V", "4e", 0.25, 0.1012, 0.1083], ["O", "2a", 0.25, 0.25, 0.999], ["O", "4e", 0.25, 0.1043, 0.469], ["O", "4e", 0.25, 0.5689, 0.997]]}}, "values": {"volume_Å3_per_atom": 19.8, "density_g_per_cm3": 2.18, "formation_energy_eV_per_atom": -2.194, "band_gap_eV": 2.09, "least_direct_gap_eV": 2.35, "magnetic_order": "none"}, "measured": ["The calculation began from the structure of COD 2020756 (Enjalbert and Galy, Acta Crystallographica C, 1986)."], "notes_on_the_results": {"notes": ["Relaxed V₂O₅: space group Pmmn, 14 atoms in the primitive cell, 19.80 Å³ per atom, 2.18 g/cm³", "Neighbours: V has 5 O (1 at 1.58 and 4 at 1.80 to 2.04 Å) [distorted VO₅ square pyramid]. O1 has 2 V at 1.80 Å (148° apart). O2 has 1 V at 1.58 Å. O3 has 3 V (2 at 1.91 and 1 at 2.04 Å). The shortest V–V distance is 3.14 Å.", "The strongest bonds, judged by their lengths, form layers, and the shortest contact between those is O–O at 3.67 Å.", "DFT ends in this structure from a learned potential's guess, which lay near the starting structure.", "Formation energy: −2.194 eV per atom, from bcc V (space group Im-3m) and O₂ molecules.", "Magnetism: no moments survive from a start with parallel spins.", "Band gap (revPBE): 2.09 eV, indirect, from a point near k = (0.39, 0.41, 0.02) to the zone-boundary point k = (0, 0, 0.5). The least direct gap is 2.35 eV, at Γ. Here k is in the reciprocal axes of the conventional cell."], "on_the_method": {"caveats": ["Its layers, chains or molecules are all but unbound in this functional, so its volume probably depends on where the relaxation stopped."]}}, "run_times": {"this_calculation": ["revPBE single point (14 atoms, 60 k-points, spin-polarised): 16 s on 4 vCPUs (Intel Xeon).", "revPBE relaxation, 2 runs (14 atoms): 11 s (36 k-points, 2 steps) and 63 s (60 k-points, 16 steps) on 4 vCPUs (Intel Xeon).", "revPBE relaxation (14 atoms, 150 k-points, 2 steps): 7 s on 16 vCPUs (Intel Xeon).", "revPBE single point with band energies, 3 runs (14 atoms, 36 k-points): from 8 s (bands at 26 k-points) to 13 s (bands at 73 k-points) on 4 vCPUs, summing to 32 s.", "Together these used 10 vCPU-minutes."]}}